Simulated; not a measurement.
{"formula": "Rb2GeTe3O12", "space_group": "R-3m", "property": "electric field gradients and quadrupole couplings", "method": {"name": "r²SCAN", "program": "dft", "known_error": "In our tests on 74 crystals, 83 quadrupole couplings of various elements lay typically 10% from the measured ones, and within 25% four times in five, though small ones can be far off."}, "notes": ["The gradients are for atoms at rest. Vzz is the tensor's principal value of largest size. A coupling is the size of eQVzz/h, for the isotope's tabulated quadrupole moment Q (Stone, IAEA, INDC(NDS)-0833, 2021). A site's number counts its element's sites in the structure's order.", "Spin–orbit coupling is left out, which can move the gradients at and beside Te. In our tests it moved some heavy elements' by next to nothing, and Bi's in Bi₂Se₃ by over half.", "The remaining notes are on the crystal's structure and ground state.", "The gap in r²SCAN is typically 20 to 30% too narrow, by our tests."], "structure": {"cell": {"a": 7.159, "c": 16.911}, "sites": [["Rb", "6c", 0, 0, 0.369], ["Ge", "3a", 0, 0, 0], ["Te", "9d", 0.5, 0, 0.5], ["O", "18h", 0.1283, 0.8717, 0.9405], ["O", "18h", 0.1313, 0.8687, 0.1947]], "relaxed_in": "r²SCAN", "starting_structure": "a guess, made by putting other elements into another crystal's structure, and relaxing or resizing it with learned potentials"}, "values": {"sites": {"Rb": {"Vzz_1e21_V_per_m2": 0.88, "asymmetry": 0.0, "Vzz_axis": "along c", "isotope": "87Rb", "quadrupole_coupling_size_MHz": 2.83, "highest_NQR_line_MHz": 1.42}, "Ge": {"Vzz_1e21_V_per_m2": -0.88, "asymmetry": 0.0, "isotope": "73Ge", "quadrupole_coupling_size_MHz": 4.15, "highest_NQR_line_MHz": 0.691}, "Te": {"Vzz_1e21_V_per_m2": -16.4, "asymmetry": 0.19}, "O1": {"Vzz_1e21_V_per_m2": 15.0, "asymmetry": 0.43, "isotope": "17O", "quadrupole_coupling_size_MHz": 9.29, "highest_NQR_line_MHz": 2.7}, "O2": {"Vzz_1e21_V_per_m2": 14.0, "asymmetry": 0.6, "isotope": "17O", "quadrupole_coupling_size_MHz": 8.65, "highest_NQR_line_MHz": 2.45}}}, "ground_state": {"method": "r²SCAN", "program": "dft", "energy_above_hull_meV_per_atom": 0, "magnetic_order": "none"}, "run_times": {"this_property": ["r²SCAN single point with electric field gradients (18 atoms, 196 k-points): 35 s on 4 vCPUs (Intel Xeon)."]}}